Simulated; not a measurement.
{"material": "amorphous Si₅₇Sr₂₂Zr₁₅Al₆ oxide", "family": "silicate glasses and oxynitrides", "design": {"base": "Si", "second": "Zr", "second_percent": 15, "third": "Sr", "third_percent": 22, "fourth": "Al", "fourth_percent": 6, "nitrogen": 0}, "nominal_atomic_percent": {"Al": 2.18, "O": 63.64, "Si": 20.73, "Sr": 8.0, "Zr": 5.45}, "method": "One cell of this glass, which learned potentials quenched from the melt and DFT then relaxed. One cell's values scatter about the glass's. Springs kept the hot anions from pairing. So fast a quench leaves more disorder than a real glass has, and the composition may really crystallise or unmix. VASP then calculated the cells in r²SCAN+rVV10 at one k-point, without spin. A learned potential proposes how the ions follow a strain or a field, and directions in which it slides are pinned. That can leave one cell's modulus a fifth too high. The moduli are Voigt's averages, an upper bound. Neighbours are counted within 1.32 times the cation's usual distance to its three nearest anions, and their means are over the cations. The mean bond length averages each kind of bond's median. The formation energy is from the elements' crystals and molecules, with no correction. The electrons' responses are plain r²SCAN's. The spectrum is of independent electrons on a finer mesh, with the empty bands raised by HSE06's shift. Tauc's line is fitted where α is 30,000 to 200,000 per cm, and no gap is given where it ends well below the cells' lowest transitions. The index is at 633 nm, from ε∞ in a finite field, with that spectrum's dispersion.", "check_against_measurements": {"summary": "Against measurements on dense films and bulk glasses of oxides and oxynitrides, this method's mean error, and its root-mean-square error in a change, were: density 1% low and 5% (45 cases); Young's modulus 18% low and 21% (29 cases); index 1% high and 3% (34 cases); dielectric constant κ 3% low and 37% (76 cases); Tauc gap 13% low and 23% (31 cases, and 1 with no value). Over amorphous materials of all sorts, they were 1% high and 2% for 50 bond lengths, and 1% high and 13% for 53 coordination numbers. No formation energy or thermal conductivity was compared.", "properties": {"density": {"bar": "met", "least_change_taken_as_resolved": "12%"}, "Young's modulus": {"bar": "missed, with an error in a change of 21% (23% among films), against a bar of 11% and 64% for predicting no change", "least_change_taken_as_resolved": "26%"}, "refractive index": {"bar": "missed, with an error in a change of 4.1% among films, against a bar of 3.5% and 19% for predicting no change", "least_change_taken_as_resolved": "7%"}, "dielectric constant κ": {"bar": "missed, with an error in a change of 37% (45% among films), against a bar of 15% and 90% for predicting no change", "least_change_taken_as_resolved": "57%"}, "Tauc gap": {"bar": "missed, with an error in a change of 23%, against a bar of 9% and 39% for predicting no change", "least_change_taken_as_resolved": "26%"}, "mean bond length": {"bar": "missed, with an error in a change of 2.7% among films, against a bar of 2% and 22% for predicting no change", "least_change_taken_as_resolved": "4%"}, "mean coordination number": {"bar": "missed, with an error in a change of 13% (15% among films), against a bar of 10% and 69% for predicting no change", "least_change_taken_as_resolved": "17%"}}}, "atoms_in_the_cell": {"Al": 2, "O": 63, "Si": 21, "Sr": 8, "Zr": 5}, "density_g_per_cm3": 3.331, "mean_coordination": 4.861, "mean_bond_length_angstrom": 2.012, "formation_energy_ev_per_atom": -3.179, "static_dielectric_constant": 8.066, "refractive_index": 1.655, "tauc_gap_ev": 5.853, "electronic_dielectric_constant": 2.69, "hse06_gap_between_levels_at_gamma_ev": 4.841, "failures": ["It gave no elastic constants. They came out unstable, which this method's noise can cause."], "structure_from_the_learned_potential": {"cubic_cell_side_angstrom": 11.23, "positions_angstrom": {"Al": [[8.384, 2.667, 4.183], [8.25, 9.424, 4.925]], "O": [[10.016, 10.582, 8.57], [4.558, 2.306, 8.725], [2.336, 7.725, 4.736], [0.33, 9.498, 6.676], [7.64, 9.581, 0.108], [8.239, 7.357, 10.124], [3.213, 1.646, 1.245], [0.156, 10.655, 4.362], [0.145, 3.915, 4.714], [5.444, 1.387, 0.169], [0.35, 6.428, 1.07], [9.115, 5.233, 1.745], [3.225, 9.403, 8.595], [5.221, 3.645, 1.55], [6.692, 8.594, 4.875], [10.786, 3.584, 7.329], [10.224, 5.465, 9.06], [7.139, 7.775, 7.382], [3.434, 7.104, 1.932], [8.385, 5.835, 4.167], [0.485, 0.93, 6.596], [5.093, 7.924, 0.051], [3.534, 10.744, 10.859], [2.11, 6.863, 7.486], [2.135, 5.145, 3.411], [6.56, 6.184, 2.379], [10.715, 6.572, 3.382], [7.822, 1.098, 1.743], [7.214, 1.617, 4.95], [4.698, 8.334, 6.59], [2.544, 4.009, 5.718], [1.762, 1.788, 9.888], [4.954, 11.036, 2.031], [5.857, 6.159, 5.717], [10.144, 10.764, 2.039], [10.611, 0.625, 10.709], [4.68, 5.147, 7.815], [5.841, 11.149, 8.889], [7.368, 5.101, 7.7], [7.294, 1.937, 8.316], [2.445, 10.51, 5.884], [2.519, 8.338, 11.001], [10.22, 9.094, 10.694], [5.229, 1.153, 6.581], [0.818, 8.898, 2.475], [9.523, 1.488, 3.662], [5.827, 3.657, 5.946], [9.19, 7.747, 1.383], [7.456, 3.673, 3.067], [10.181, 5.847, 6.005], [9.897, 8.029, 7.92], [4.906, 2.263, 4.008], [0.701, 2.385, 1.018], [8.988, 3.478, 5.578], [1.455, 0.163, 2.251], [3.249, 5.895, 10.73], [1.925, 2.533, 3.421], [10.673, 3.05, 9.958], [9.454, 8.174, 4.968], [8.067, 10.377, 3.499], [1.454, 4.482, 8.866], [8.898, 10.195, 6.387], [1.139, 10.151, 9.778]], "Si": [[3.697, 7.209, 0.296], [2.653, 9.652, 10.073], [6.124, 7.738, 6.107], [0.419, 1.942, 10.691], [10.042, 9.484, 7.301], [6.006, 4.959, 6.87], [11.083, 4.128, 8.835], [8.772, 8.474, 11.203], [0.847, 10.846, 5.8], [5.781, 1.375, 8.193], [8.883, 0.327, 2.73], [7.793, 5.268, 2.736], [5.74, 2.116, 5.385], [1.788, 1.711, 2.037], [9.666, 6.658, 4.658], [10.348, 4.218, 5.897], [10.809, 10.421, 9.989], [0.314, 10.378, 2.776], [4.253, 0.432, 0.74], [1.703, 3.883, 4.301], [10.161, 6.479, 1.777]], "Sr": [[3.891, 3.462, 10.715], [9.186, 1.385, 6.954], [0.922, 6.83, 9.966], [5.775, 8.871, 9.194], [7.634, 0.696, 10.525], [2.751, 0.89, 7.886], [4.688, 5.046, 3.404], [6.213, 8.786, 2.123]], "Zr": [[5.929, 2.027, 2.214], [1.684, 7.154, 2.935], [8.603, 6.575, 8.351], [2.741, 8.577, 6.493], [2.76, 5.058, 7.419]]}}, "structure_relaxed_by_dft": {"cubic_cell_side_angstrom": 11.187, "positions_angstrom": {"Al": [[8.355, 2.649, 4.144], [8.243, 9.391, 4.876]], "O": [[9.944, 10.553, 8.555], [4.474, 2.389, 8.646], [2.362, 7.699, 4.688], [0.327, 9.465, 6.672], [7.643, 9.581, 0.141], [8.178, 7.335, 10.11], [3.207, 1.652, 1.28], [0.126, 10.54, 4.336], [0.167, 3.894, 4.77], [5.415, 1.415, 0.16], [0.377, 6.348, 1.026], [9.096, 5.175, 1.709], [3.208, 9.357, 8.554], [5.19, 3.657, 1.545], [6.685, 8.57, 4.827], [10.682, 3.562, 7.365], [10.166, 5.458, 9.084], [7.132, 7.75, 7.341], [3.424, 6.988, 1.866], [8.364, 5.807, 4.123], [0.439, 0.934, 6.535], [5.072, 7.934, 0.025], [3.503, 10.73, 10.82], [2.121, 6.801, 7.443], [2.159, 5.09, 3.462], [6.544, 6.173, 2.327], [10.705, 6.5, 3.361], [7.804, 1.11, 1.709], [7.159, 1.598, 4.877], [4.699, 8.308, 6.56], [2.564, 3.95, 5.794], [1.727, 1.775, 9.89], [4.958, 10.999, 2.023], [5.877, 6.14, 5.653], [10.127, 10.713, 1.992], [10.549, 0.615, 10.71], [4.747, 5.194, 7.794], [5.747, 11.162, 8.869], [7.414, 5.054, 7.613], [7.221, 1.979, 8.276], [2.428, 10.475, 5.849], [2.492, 8.321, 10.972], [10.202, 9.033, 10.654], [5.171, 1.166, 6.547], [0.82, 8.815, 2.421], [9.507, 1.485, 3.623], [5.808, 3.648, 5.89], [9.184, 7.701, 1.394], [7.416, 3.657, 3.04], [10.124, 5.827, 6.003], [9.875, 7.991, 7.916], [4.842, 2.26, 3.971], [0.685, 2.361, 1.087], [8.941, 3.453, 5.545], [1.486, 0.124, 2.272], [3.255, 5.904, 10.549], [1.923, 2.48, 3.489], [10.589, 3.04, 9.997], [9.446, 8.144, 4.921], [8.058, 10.337, 3.452], [1.422, 4.457, 8.892], [8.855, 10.149, 6.359], [1.126, 10.125, 9.711]], "Si": [[3.686, 7.181, 0.238], [2.639, 9.628, 10.032], [6.121, 7.716, 6.063], [0.392, 1.935, 10.714], [9.995, 9.447, 7.289], [6.029, 4.945, 6.813], [11.013, 4.109, 8.867], [8.746, 8.441, 11.182], [0.828, 10.796, 5.76], [5.703, 1.428, 8.158], [8.87, 0.327, 2.679], [7.769, 5.246, 2.69], [5.689, 2.108, 5.338], [1.789, 1.685, 2.089], [9.646, 6.621, 4.63], [10.289, 4.195, 5.918], [10.758, 10.384, 9.967], [0.322, 10.294, 2.747], [4.238, 0.444, 0.742], [1.727, 3.836, 4.37], [10.152, 6.415, 1.75]], "Sr": [[3.84, 3.472, 10.702], [9.113, 1.382, 6.933], [0.881, 6.876, 9.861], [5.74, 8.863, 9.12], [7.602, 0.725, 10.464], [2.686, 0.929, 7.838], [4.696, 5.051, 3.409], [6.192, 8.77, 2.112]], "Zr": [[5.907, 2.036, 2.204], [1.698, 7.08, 2.907], [8.564, 6.544, 8.342], [2.735, 8.532, 6.462], [2.812, 5.002, 7.502]]}}, "run_times": ["melt and quench on the learned potential PET-MAD-S 1.6 (with VASP's single points, to correct its pressure), 6 runs (99 to 102 atoms): 4,795 to 7,086 s each on 4 vCPUs (AMD EPYC).", "r²SCAN+rVV10 relaxation in VASP, 6 runs (99 to 102 atoms): 499 to 1,974 s each on 16 vCPUs (AMD EPYC, Intel Xeon).", "r²SCAN response to a field in VASP, 4 runs (99 to 102 atoms): 1,049 to 1,741 s each on 16 vCPUs (AMD EPYC, Intel Xeon).", "r²SCAN+rVV10 force constants in VASP, 4 runs (99 to 102 atoms): 437 to 867 s each on 16 vCPUs (AMD EPYC, Intel Xeon).", "r²SCAN+rVV10 elastic constants in VASP, 5 runs (99 to 102 atoms): 539 to 964 s each on 16 vCPUs (AMD EPYC).", "HSE06 levels in VASP, 4 runs (99 to 102 atoms): 171 to 280 s each on 16 vCPUs (AMD EPYC, Intel Xeon).", "r²SCAN optical spectrum in VASP, 4 runs (99 to 102 atoms): 477 to 902 s each on 16 vCPUs (AMD EPYC, Intel Xeon).", "r²SCAN+rVV10 elastic constants in VASP, with no result: 694 s on 16 vCPUs (Intel Xeon)."]}